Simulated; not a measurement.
{"formula": "Bi3PoCl7", "space_group": "P3m1", "property": "refractive index and optical absorption", "method": {"name": "r²SCAN+rVV10 by independent particles, moved to HSE06's gap, without excitons, local fields, phonons or spin–orbit coupling", "program": "dft", "known_error": "In our test on PbTe, whose gap spin–orbit coupling nearly closes, this method falsely made it a solar cell of 28% efficiency."}, "notes": ["Local fields would lower the index and the absorption most for light polarised perpendicular to its layers. In our tests on four layered semiconductors, that index less the one within the layers was 0.2 to 0.6 too high, so a large birefringence may be half the real one, and a small one many times too small or of the wrong sign. If p, d or f levels of Bi and Po form a band edge, spin–orbit coupling mixes them, which can brighten a weak or forbidden transition, though not one that parity forbids.", "The onsets share the error of HSE06's gap. In our tests on 56 compounds of Tl, Pb or Bi, HSE06 without spin–orbit coupling missed the measured gap by 0.5 eV on average, and was usually too wide.", "Coordinates of k are in the reciprocal axes of the conventional cell.", "The remaining notes are on the crystal's structure and ground state.", "Nearly all the compounds of Po from which the hull is built are copies of like elements' compounds, so a missing competing phase is likelier than usual.", "Without spin–orbit coupling, the gap in r²SCAN+rVV10 of a compound of Pb, Bi or Po can be far wider than the real one, as it is in PbTe and Bi₂Te₃.", "With spin–orbit coupling a gap in r²SCAN+rVV10 is usually too narrow, so it needn't be nearer the real one than the gap without."], "caution": "Some of these results are doubtful; see the notes after them.", "structure": {"cell": {"a": 8.165, "c": 6.292}, "sites": [["Bi", "3d", 0.1652, 0.8348, 0], ["Po", "1a", 0, 0, 0.3189], ["Cl", "1b", "1/3", "2/3", 0.7229], ["Cl", "3d", 0.4906, 0.5094, 0.2331], ["Cl", "3d", 0.8371, 0.1629, 0.7637]], "relaxed_in": "r²SCAN+rVV10", "starting_structure": "a guess, made by putting other elements into another crystal's structure, with its cell estimated from like compounds, by learned potentials and a fit to DFT's volumes"}, "values": {"refractive_index_at_long_wavelengths": 2.32, "electronic_permittivity": 5.38, "refractive_index_at_589_nm": 2.5, "refractive_index_at_589_nm_by_polarisation": {"across c": 2.52, "along c": 2.45}, "birefringence_at_long_wavelengths": 0.05, "birefringence_at_589_nm": 0.071, "abbe_number": 9.1, "onset_of_direct_absorption_at_1_per_μm_eV": 3.26, "onset_above_band_gap_eV": 0.37, "onset_of_direct_absorption_at_10_per_μm_eV": 3.35, "direct_absorption_at_589_nm_per_μm": 0, "efficiency_of_an_ideal_solar_cell_0.5_μm_thick_by_direct_absorption_percent": 2.2}, "ground_state": {"method": "r²SCAN+rVV10", "program": "dft", "energy_above_hull_meV_per_atom": 50, "magnetic_order": "none"}, "notes_on_the_results": {"notes": ["Spin–orbit coupling takes much of HSE06's gap, so this spectrum, which lacks it, may be far from the real one.", "Every transition is moved up by 0.43 eV, which makes the least direct gap 3.26 eV, as in HSE06. The band gap in HSE06 is 2.89 eV, and without phonons nothing is absorbed between the two.", "The transition across r²SCAN+rVV10's least direct gap, at a point near k = (0.04, 0.03, 0.5), is weak: its Kane energy 2|p|²/m is 0.69 eV, as a mean over polarisations (0.83 across c and 0.41 along c). The first transition at that point whose mean Kane energy is 1 eV or more lies 0.65 eV higher. But absorption is strong just above that gap, so the transition across the least direct gap doesn't describe the edge.", "Up to 10 eV, the mean ε₂, smoothed by 0.1 eV, has peaks of 5.7 at 3.7 eV, 10 at 4.7 eV and 2.2 at 7.9 eV.", "Sunlight (AM1.5G) offers 2.5 mA/cm² above the band gap of 2.89 eV, of which a film 500 nm thick on a mirror, with no reflection at its front, absorbs 0.9 by direct transitions. With only the radiative loss of a perfect absorber with that gap, a film's efficiency would be 2.2%. With so indirect a gap a real film also absorbs with a phonon's help, as silicon does, and could be far more efficient.", "Spin–orbit coupling, which is left out, narrows the least direct gap by 1.40 eV, and may move the onsets by as much. The absorption at 589 nm could then be much stronger. The Abbe number would be lower, with the edge so near to blue light. A solar cell's efficiency could be far from this one."]}, "run_times": {"this_property": ["HSE06 single point with band energies (11 atoms, 36 k-points, bands at 5 k-points): 72 s on 16 vCPUs (AMD EPYC).", "r²SCAN+rVV10 single point with independent-particle optics, 2 runs (11 atoms, 60 k-points): 46 s (1 k-point for the optics, 26 empty bands) and 7.3 min (63 empty bands, k·p interpolation between the k-points) on 4 vCPUs (AMD EPYC).", "Together these used 52 vCPU-minutes."]}}